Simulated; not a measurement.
{"formula": "V2FePtN", "space_group": "P4/mmm", "property": "orbital make-up of the electronic states", "method": {"name": "r²SCAN, with Löwdin's projections of the states", "program": "our DFT code", "known_error": "In our tests on 61 crystals, our DFT code and VASP agreed within 0.05 eV on a centre and 1 point on a share nine times in ten, but another choice of orbitals often changes a share by 10 to 60% of itself, and typically moves a centre by 0.1 eV, or by 0.3 for an early metal's d and 0.7 for a metal's p."}, "notes": ["Our DFT code projects the states on free atoms' orbitals, made orthogonal by Löwdin's method, and our own script averages over energy, so counts and shares are approximate.", "A shell's centre is the mean energy of the middle 80% of its filled states, over all its element's atoms, and its marks are the means around their 10% and 90% points. Its count includes its share of the bonds, so a formally empty shell has one too.", "What a shell has below the lowest energy that is counted, as in the 2s bands of N, O and F, is left out, so its count can be short.", "Energies are from the Fermi level, and states are counted down to −12 eV. A shell may have gaps between its marks, so its centre is a mean and needn't be a level. Weight in a distant band can pull a mark far out, and the centre too.", "Densities of states are of both spins, and are converged to about 5%, except beside narrow peaks and in dips. Those at the Fermi level are averaged over about 0.1 eV, so beside a steep edge they take in its tail.", "The rest of the states lies in shells that aren't named, such as most elements' outer s, or in no orbital, as between the atoms. Most metals' empty p shells aren't projected on, so their neighbours' counts and shares take in part of that weight.", "These states are calculated without spin–orbit coupling, which would split Pt 5d.", "The remaining notes are on the crystal's structure and ground state.", "r²SCAN can give a metal moments that are too large, or that the real one lacks, and can choose the wrong order."], "values": {"filled_shells": {"V 3d": {"electrons_per_atom": 3.8, "centre_eV": -2.31, "lower_mark_eV": -6.1, "upper_mark_eV": -0.3}, "Fe 3d": {"electrons_per_atom": 6.5, "centre_eV": -3.24, "lower_mark_eV": -6.0, "upper_mark_eV": -0.9}, "Pt 5d": {"electrons_per_atom": 9.0, "centre_eV": -3.84, "lower_mark_eV": -5.2, "upper_mark_eV": -1.8}, "N 2p": {"electrons_per_atom": 4.2, "centre_eV": -6.43, "lower_mark_eV": -8.0, "upper_mark_eV": -3.5}}, "states_at_the_fermi_level_per_eV_per_atom": 0.74, "mean_states_per_eV_per_atom_in_ranges_from_the_fermi_level": {"−1.5 to 0 eV": 0.82, "−0.3 to 0 eV": 0.69, "0 to 0.3 eV": 0.79, "0 to 1.5 eV": 0.91}, "shares_at_the_fermi_level_percent": {"V 3d": 60, "Fe 3d": 22, "Pt 5d": 8, "N 2p": 2, "the rest": 8}, "states_at_the_fermi_level_per_eV_per_atom_of_its_element": {"V 3d": 1.11, "Fe 3d": 0.82, "Pt 5d": 0.29, "N 2p": 0.07}}, "structure": {"cell": {"a": 3.931, "c": 3.863}, "sites": [["V", "2e", 0, 0.5, 0.5], ["Fe", "1a", 0, 0, 0], ["Pt", "1c", 0.5, 0.5, 0], ["N", "1b", 0, 0, 0.5]], "relaxed_in": "r²SCAN", "starting_structure": "a calculated one from the Open Quantum Materials Database"}, "ground_state": {"method": "r²SCAN", "program": "our DFT code", "energy_above_hull_meV_per_atom": 137, "magnetic_order": "ferrimagnetic"}, "notes_on_the_results": {"notes": ["Within 1.5 eV of the Fermi level the density of states, per eV and atom and averaged over about 0.1 eV, is highest (1.54) at the upper end of that range. Within 1.5 eV of the Fermi level it is lowest (0.69) at −0.10 eV."]}, "run_times": {"this_property": ["Our DFT code, r²SCAN single point with density of states (5 atoms, 9×9×9 k-mesh, 17×17×17 k-mesh for the density of states, spin-polarised): 31 s on 16 vCPUs (Intel Xeon)."]}}